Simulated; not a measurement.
{"formula": "Zr5Zn", "space_group": "Cmmm", "property": "relaxed structure and formation energy", "method": {"name": "r²SCAN", "program": "dft", "known_error": "On alloys and other crystals with few anions or none in our tests, it missed measured formation enthalpies by 0.05 eV per atom and volumes by 1.5% on average. Its competing phases and elements may have used any of our builds. Put on one zero, their energies agreed within 0.13 meV per atom in nine of ten, but about one magnetic run in fifty ended in another state."}, "notes": ["A learned potential took the relaxation's first steps, and DFT finished it. No distortion of lower symmetry was looked for, except any that an order of spins or orbitals brings, so the crystal may be unstable against one.", "The hull is built from a list of measured and predicted phases of these elements, in the same method. Most of those were relaxed by a learned potential and then loosely by DFT, which in a few left the potential's cell as it was.", "In our tests the cohesive energies of 22 transition metals missed by 0.4 eV per atom on average, and a compound carries its elements' errors in proportion.", "The states at the Fermi level are averaged over about 0.1 eV.", "A label such as Zr1 counts that element's sites, in the structure's order.", "The formation energy is relative to ω-Zr (lower in r²SCAN than its usual form) and hcp Zn."], "values": {"formation_energy_eV_per_atom": -0.045, "energy_above_hull_meV_per_atom": 63, "cohesive_energy_eV_per_atom": 5.03, "band_gap_eV": 0.0, "states_at_fermi_level_per_eV_per_atom": 0.88, "unenhanced_sommerfeld_coefficient_mJ_per_K2_per_mol_of_atoms": 2.06, "density_g_per_cm3": 6.71, "volume_Å3_per_atom": 21.51, "magnetic_order": "none", "dimensions_of_bonding": 3, "is_polar": false, "nearest_neighbours_Å": {"Zr–Zn": 3.07, "Zr–Zr": 3.09}, "neighbours": {"Zr1": "8 Zr (4 at 3.09 and 4 at 3.10 Å) and 4 Zn at 3.11 Å [cuboctahedron]", "Zr2": "2 Zn at 3.07 Å and 10 Zr at 3.10 to 3.24 Å [cuboctahedron]", "Zr3": "10 Zr (2 at 3.09, 4 at 3.11 and 4 at 3.20 Å) and 2 Zn at 3.11 Å [cuboctahedron]", "Zn": "12 Zr (4 at 3.07 and 8 at 3.11 Å) [cuboctahedron]"}, "lowest_mixture_of_other_formulas": [{"formula": "Zr", "share_of_atoms": 0.667}, {"formula": "ZrZn", "space_group": "Pm-3m", "share_of_atoms": 0.333, "formation_energy_eV_per_atom": -0.322, "structure_is_from": "the Materials Project"}], "energy_above_that_mixture_meV_per_atom": 63}, "structure": {"cell": {"a": 4.426, "b": 13.385, "c": 4.356}, "sites": [["Zr", "2a", 0, 0, 0], ["Zr", "4i", 0, 0.3382, 0], ["Zr", "4j", 0, 0.1634, 0.5], ["Zn", "2c", 0.5, 0, 0.5]], "relaxed_in": "r²SCAN", "before_relaxation": {"source": "a calculated one from the Alexandria database", "space_group": "Cmmm", "cell": {"a": 4.438, "b": 13.46, "c": 4.344}, "sites": [["Zr", "2a", 0, 0, 0], ["Zr", "4i", 0, 0.3386, 0], ["Zr", "4j", 0, 0.1642, 0.5], ["Zn", "2c", 0.5, 0, 0.5]]}}, "notes_on_the_results": {"notes": ["Another structure of this formula, one from Alexandria in space group P4/mmm, lies 19 meV per atom below the crystal. That structure has a formation energy of −0.063 eV per atom and 21.8 Å³ per atom, and is listed with 6 atoms in its primitive cell. On its own mesh of k-points, that structure's gap is zero in r²SCAN.", "No lower state came from starting with parallel or opposed spins."]}, "run_times": {"relaxation_and_ground_state": ["The learned potential PET-MAD, first guess at the structure, which DFT may not use (6 atoms): 13 s on 4 vCPUs (AMD EPYC).", "r²SCAN single point, 16 runs: from 8 s (6 atoms, 240 k-points, light settings) to 20 s (6 atoms, 240 k-points, spin-polarised, light settings) on 4 vCPUs (Intel Xeon), summing to 4.0 min.", "r²SCAN relaxation (6 atoms, 288 k-points, 7 steps): 21 s on 4 vCPUs (Intel Xeon).", "r²SCAN single point with band energies (6 atoms, 324 k-points, bands at 286 k-points): 12 s on 16 vCPUs (Intel Xeon).", "Together these used 21 vCPU-minutes."]}}